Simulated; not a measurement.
{"formula": "Ni2GaGe3", "space_group": "C222_1", "property": "plasma frequency and Fermi velocity", "method": {"name": "r²SCAN", "program": "The DFT code and BoltzTraP2 26.3.1", "known_error": "In our tests on 28 metals, its plasma frequencies missed the measured ones by 13% in the median and were mostly too high, most of all in the magnets Fe and FeSn, at 1.7 and 2.6 times the measured."}, "notes": ["BoltzTraP2 interpolated the bands from 522 irreducible k-points. The sums over the Fermi surface are at 300 K, without spin–orbit coupling. The plasma frequency is Drude's, unscreened. All electrons are taken to have one mean free path λ, which isn't calculated. Correlations that make electrons heavier are left out."], "values": {"plasma_frequency_eV": 4.39, "rms_fermi_velocity_1e5_m_per_s": 6.74, "resistivity_times_mean_free_path_1e-16_ohm_m2": 19.5, "lowest_plasma_frequency_eV": 2.99, "highest_plasma_frequency_eV": 5.06, "resistivity_times_mean_free_path_along_best_axis_1e-16_ohm_m2": 16.4, "resistivity_times_mean_free_path_along_worst_axis_1e-16_ohm_m2": 30.7}, "structure": {"cell": {"a": 5.682, "b": 10.786, "c": 5.677}, "sites": [["Ni", "4b", 0, 0.1337, 0.25], ["Ni", "4b", 0, 0.365, 0.25], ["Ga", "4a", 0.2531, 0, 0], ["Ge", "4a", 0.7543, 0, 0], ["Ge", "8c", 0.1559, 0.2534, 0.5934]], "relaxed_in": "r²SCAN", "starting_structure": "a calculated one from the Materials Project"}, "ground_state": {"method": "r²SCAN", "program": "dft", "energy_above_hull_meV_per_atom": 52, "magnetic_order": "none"}, "notes_on_the_results": {"notes": ["The plasma frequency is 5.06 eV along c, 4.84 along a and 2.99 along b, with a root mean square of 4.39. On their own k-mesh, these sums have 0.24 states per eV and atom at the Fermi level.", "The resistivity times λ is 16.4 × 10⁻¹⁶ Ω m² along c, 16.7 along a and 30.7 along b, with a harmonic mean of 19.5."]}, "run_times": {"this_property": ["r²SCAN single point with band energies, 5 runs (12 atoms, 256 k-points): from 20 s (bands at 207 k-points) to 53 s (bands at 84 k-points) on 16 vCPUs, summing to 3.0 min.", "BoltzTraP2, band interpolation and Boltzmann transport, 3 runs (12 atoms, 7 bands): from 7 s (84 irreducible k-points) to 15 s (522 irreducible k-points) on 4 vCPUs (AMD EPYC), summing to 29 s.", "Together these used 50 vCPU-minutes."]}}